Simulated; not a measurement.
{"formula": "CuInS2", "space_group": "P-4m2", "property": "second-order optical susceptibility", "method": {"name": "r²SCAN perturbation theory to third order, for the electrons at low frequency with the ions held", "program": "The DFT code, with our own scripts for the figures over directions", "known_error": "The error of these figures isn't known, since our tests against measurement counted no such run."}, "notes": ["The response has local fields but no excitons, and keeps r²SCAN's own gap, which is about 0.3 eV on its k-mesh, though a mesh can miss the band edges.", "Where copper's 3d shell is filled, it lies too high in r²SCAN, which tends to make the gap far too narrow, so the electrons' response may be several times too large.", "A direction in square brackets is a lattice vector's.", "The remaining notes are on the crystal's structure and ground state.", "r²SCAN puts Cu's and Ag's filled d levels too high, so such a compound's gap is typically 0.6 to 1.1 eV too narrow, and can close."], "caution": "Some of these results are doubtful; see the notes after them.", "values": {"powder_d_pm_per_V": null, "largest_d_with_pump_and_harmonic_polarised_alike_pm_per_V": null}, "structure": {"cell": {"a": 3.932, "c": 5.489}, "sites": [["Cu", "1a", 0, 0, 0], ["In", "1c", 0.5, 0.5, 0.5], ["S", "2g", 0, 0.5, 0.222]], "relaxed_in": "r²SCAN", "starting_structure": "a calculated one from the Open Quantum Materials Database"}, "ground_state": {"method": "r²SCAN", "program": "dft", "energy_above_hull_meV_per_atom": 0, "magnetic_order": "none"}, "notes_on_the_results": {"notes": ["This run failed a check, so its figures are only in these notes, as calculated, and aren't given as values. In r²SCAN the least direct gap is only 0.32 eV, which is too small for us to rely on a response of third order.", "d = χ⁽²⁾/2 in pm/V, with x, y and z along a, b and c: d₃₁ = −19.6, and symmetry gives the rest.", "Kurtz and Perry's root mean square over orientations, as for a powder, is 16.5 pm/V. With the pump and its harmonic polarised alike, d reaches 22.6 pm/V, along [201].", "The electrons' refractive index at low frequency is 2.964 for light polarised across c and 3.105 along it. Miller's ratio, the powder's d over the cube of the mean susceptibility of 8.07, is 0.031 pm/V. The run bounds its own numerical error at 0.38 pm/V in an entry of d."]}, "run_times": {"this_property": ["r²SCAN DFPT Raman tensors and χ⁽²⁾ with their ground state (4 atoms, 180 k-points, 1,440-point k-mesh for the field's response in a reduced basis): 3.6 min on 16 vCPUs (AMD EPYC)."]}}